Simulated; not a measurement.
{"material": "amorphous As₂₀Ge₂₀Se₃₃Te₂₇", "family": "selector and phase-change alloys", "design": {"base": "Se", "second": "Ge", "second_percent": 20, "third": "Te", "third_percent": 27, "fourth": "As", "fourth_percent": 20}, "nominal_atomic_percent": {"As": 20.0, "Ge": 20.0, "Se": 33.0, "Te": 27.0}, "method": "One cell of this glass, which learned potentials quenched from the melt and DFT then relaxed. One cell's values scatter about the glass's. The melts were cooled under a load, which was chosen to bring six trial glasses near their measured densities. So fast a quench leaves more disorder than a real glass has, and the composition may really crystallise or unmix. VASP then calculated the cells in r²SCAN+rVV10 at one k-point, without spin. A cell counts as relaxed if no force is over 0.15 eV/Å. A learned potential proposes how the ions follow a strain or a field, and directions in which it slides are pinned. That can leave one cell's modulus a fifth too high. The moduli are Voigt's averages, an upper bound. Neighbours are counted within 0.4 Å of the sum of their covalent radii but not across four-membered rings, and their means are over the atoms. The mean bond length averages each kind of bond's median. The formation energy is from the elements' crystals and molecules, whose runs had their own cutoff and k-meshes, with no correction. The electrons' responses are plain r²SCAN's. The spectrum is of independent electrons on a finer mesh, with the empty bands raised by HSE06's shift. Tauc's line is fitted where α is 100,000 to 400,000 per cm. The index is at 1550 nm, from that spectrum alone. The index leaves out the defects' absorption, below the Tauc gap or under 0.25 eV in r²SCAN. A nearly gapless cell's index can be a fifth from the others'.", "check_against_measurements": {"summary": "Against measurements on chalcogenide films and glasses, this method's mean error, and its root-mean-square error in a change, were: density 3% low and 4% (32 cases, and 1 with no value); Young's modulus 14% low and 20% (32 cases); index 7% high and 11% (18 cases); dielectric constant κ 4% high and 24% (8 cases, and 2 with no value); Tauc gap 22% low and 29% (27 cases). Over amorphous materials of all sorts, they were 1% high and 2% for 50 bond lengths, and 1% high and 13% for 53 coordination numbers. Between like materials the Tauc gap did no better than predicting no change. There were too few cases to judge dielectric constant κ. No formation energy or thermal conductivity was compared.", "properties": {"density": {"bar": "met", "least_change_taken_as_resolved": "10%"}, "Young's modulus": {"bar": "missed, with an error in a change of 20%, against a bar of 13% and 44% for predicting no change", "least_change_taken_as_resolved": "22%"}, "refractive index": {"bar": "missed, with an error in a change of 11%, against a bar of 3.5% and 22% for predicting no change", "least_change_taken_as_resolved": "13%"}, "mean bond length": {"bar": "missed, with an error in a change of 2.7% among films, against a bar of 2% and 22% for predicting no change", "least_change_taken_as_resolved": "4%"}, "mean coordination number": {"bar": "missed, with an error in a change of 13% (15% among films), against a bar of 10% and 69% for predicting no change", "least_change_taken_as_resolved": "17%"}}, "failed": {"Tauc gap, between like materials": "an error in a change of 29%, against a bar of 9% and 24% for predicting no change"}}, "atoms_in_the_cell": {"As": 20, "Ge": 20, "Se": 33, "Te": 27}, "density_g_per_cm3": 4.673, "youngs_modulus_gpa": 16.759, "mean_coordination": 2.66, "mean_bond_length_angstrom": 2.522, "formation_energy_ev_per_atom": -0.034, "static_dielectric_constant": 14.402, "refractive_index": 3.31, "tauc_gap_ev": 0.932, "bulk_modulus_gpa": 14.746, "shear_modulus_gpa": 6.394, "electronic_dielectric_constant": 9.729, "hse06_gap_between_levels_at_gamma_ev": 1.159, "failures": [], "structure_from_the_learned_potential": {"cubic_cell_side_angstrom": 14.618, "positions_angstrom": {"As": [[5.73, 8.585, 10.814], [4.548, 7.595, 13.955], [5.036, 4.37, 7.05], [5.679, 6.488, 8.243], [7.03, 1.46, 0.651], [5.038, 10.678, 11.907], [7.484, 3.927, 6.881], [4.056, 6.922, 11.561], [13.692, 3.546, 4.271], [8.096, 5.911, 8.247], [3.882, 1.985, 2.764], [8.56, 4.822, 10.464], [3.684, 8.247, 5.465], [2.881, 11.333, 10.842], [6.817, 7.679, 12.87], [5.505, 12.304, 5.284], [7.166, 13.782, 4.119], [1.306, 1.069, 10.724], [6.049, 7.357, 5.965], [4.16, 1.182, 5.112]], "Ge": [[8.97, 1.367, 11.654], [13.144, 3.374, 11.454], [9.362, 8.127, 1.133], [5.891, 14.028, 9.74], [1.859, 8.277, 8.609], [13.986, 0.804, 7.49], [9.767, 1.027, 3.99], [1.575, 7.937, 2.463], [11.167, 3.063, 1.958], [2.793, 1.368, 8.752], [14.59, 10.307, 3.59], [11.303, 6.636, 12.938], [11.072, 10.193, 3.658], [13.441, 11.728, 6.634], [12.451, 2.742, 7.4], [10.608, 10.279, 12.839], [1.801, 4.503, 1.357], [7.307, 9.71, 3.703], [9.043, 12.372, 10.317], [9.302, 0.096, 7.621]], "Se": [[6.565, 1.188, 5.223], [12.368, 8.758, 13.286], [1.459, 1.62, 6.763], [7.524, 9.244, 6.06], [9.028, 3.291, 3.027], [14.097, 14.535, 9.691], [1.716, 10.263, 1.98], [9.772, 6.023, 0.08], [1.797, 7.381, 10.844], [0.877, 11.308, 5.509], [4.059, 13.999, 8.247], [10.738, 13.677, 9.243], [5.262, 10.82, 3.365], [0.726, 3.411, 10.558], [9.003, 11.277, 3.065], [14.427, 7.971, 4.067], [11.919, 0.978, 2.76], [9.671, 10.116, 10.61], [3.508, 13.506, 4.743], [7.218, 7.851, 2.207], [7.016, 12.049, 9.087], [2.51, 6.694, 6.91], [12.74, 11.536, 2.662], [12.851, 13.964, 6.011], [12.547, 4.883, 2.646], [13.147, 4.729, 6.319], [0.481, 2.615, 0.71], [10.308, 2.049, 6.43], [3.704, 7.153, 3.319], [13.32, 5.345, 12.804], [4.38, 9.978, 14.091], [11.116, 8.04, 2.711], [8.833, 10.011, 14.393]], "Te": [[11.448, 10.051, 6.196], [11.306, 3.336, 9.61], [7.528, 5.398, 4.711], [13.863, 11.159, 9.138], [3.998, 4.103, 14.526], [6.437, 1.947, 12.653], [1.548, 4.592, 4.01], [0.919, 6.708, 0.299], [10.458, 2.753, 14.004], [6.336, 3.882, 1.42], [8.691, 13.392, 12.753], [9.036, 12.863, 5.784], [6.595, 5.168, 12.153], [10.092, 6.928, 10.697], [11.475, 12.728, 13.093], [3.374, 10.351, 8.444], [12.613, 1.359, 13.069], [13.914, 8.533, 8.372], [5.262, 13.952, 12.286], [0.095, 12.624, 12.71], [0.966, 9.991, 12.037], [2.321, 13.596, 14.08], [4.99, 14.596, 1.479], [0.976, 13.379, 1.858], [7.533, 1.418, 9.195], [1.255, 1.328, 2.822], [4.21, 3.468, 9.396]]}}, "structure_relaxed_by_dft": {"cubic_cell_side_angstrom": 14.734, "positions_angstrom": {"As": [[5.686, 8.286, 10.697], [4.865, 8.078, 14.049], [4.769, 4.139, 7.215], [5.053, 6.276, 8.544], [7.112, 1.638, 0.601], [5.267, 10.681, 11.416], [7.233, 4.097, 7.046], [4.149, 6.865, 11.927], [13.799, 3.419, 4.238], [7.548, 5.999, 8.65], [3.881, 1.904, 2.927], [8.303, 4.803, 10.756], [3.301, 8.065, 5.82], [2.946, 11.328, 10.734], [7.003, 7.953, 12.773], [5.838, 12.349, 5.428], [7.334, 13.845, 4.12], [1.128, 1.107, 10.847], [5.655, 7.767, 6.652], [4.238, 0.886, 5.199]], "Ge": [[8.912, 1.396, 11.708], [13.187, 3.496, 11.492], [9.658, 8.314, 1.052], [5.89, 14.116, 9.707], [1.636, 8.172, 8.818], [14.029, 0.774, 7.59], [9.69, 1.278, 4.02], [1.681, 8.021, 2.609], [11.209, 3.101, 1.926], [2.695, 1.218, 8.907], [0.234, 10.581, 3.603], [11.374, 6.789, 12.834], [11.405, 10.394, 3.57], [13.64, 11.799, 6.529], [12.474, 2.701, 7.501], [10.617, 10.429, 12.726], [1.822, 4.442, 1.732], [7.975, 9.626, 3.91], [8.996, 12.447, 10.226], [9.31, 0.09, 7.626]], "Se": [[6.644, 1.062, 5.349], [12.429, 8.932, 13.003], [1.451, 1.486, 6.878], [8.936, 8.809, 5.808], [9.241, 3.589, 3.141], [14.047, 14.676, 9.825], [1.936, 10.299, 1.96], [10.08, 6.203, 0.031], [1.836, 7.391, 11.093], [1.065, 11.751, 5.462], [3.966, 13.998, 8.316], [10.719, 13.82, 9.3], [5.75, 10.523, 3.835], [0.608, 3.449, 10.469], [9.314, 11.434, 2.979], [14.639, 8.278, 4.198], [11.796, 0.971, 2.752], [9.522, 10.162, 10.575], [3.86, 13.361, 4.465], [7.581, 7.995, 2.167], [7.103, 12.277, 8.794], [2.15, 6.417, 7.26], [13.099, 11.827, 2.73], [12.867, 14.072, 6.148], [12.771, 4.79, 2.55], [13.109, 4.611, 6.259], [0.654, 2.461, 1.033], [10.276, 2.119, 6.568], [3.643, 7.049, 3.664], [13.428, 5.563, 12.668], [4.738, 10.444, 13.753], [11.561, 8.32, 2.442], [9.024, 10.188, 14.465]], "Te": [[11.51, 10.19, 6.143], [11.322, 3.451, 9.676], [6.66, 5.807, 5.14], [13.959, 11.327, 9.102], [4.098, 4.676, 0.406], [6.545, 2.129, 12.805], [1.379, 4.721, 4.287], [0.934, 6.623, 0.54], [10.532, 2.837, 14.087], [6.364, 3.884, 1.777], [8.531, 13.454, 12.662], [9.296, 12.994, 5.671], [6.836, 5.29, 12.851], [9.922, 6.89, 10.692], [11.415, 12.885, 12.817], [3.108, 10.231, 8.339], [12.794, 1.56, 13.228], [13.817, 8.635, 8.666], [5.354, 13.669, 12.186], [0.424, 12.691, 12.845], [1.238, 9.939, 12.166], [2.78, 14.08, 14.011], [5.035, 0.121, 1.362], [0.551, 13.51, 0.861], [7.501, 1.441, 9.203], [1.382, 0.954, 2.967], [4.158, 3.196, 9.665]]}}, "run_times": ["melt and quench on a learned NEP in LAMMPS, and an anneal on PET-MAD-S 1.6, 6 runs (100 atoms): 1,058 to 1,164 s each on 4 vCPUs (AMD EPYC).", "r²SCAN+rVV10 relaxation in VASP, 6 runs (100 atoms): 504 to 1,632 s each on 16 vCPUs (AMD EPYC).", "r²SCAN response to a field in VASP, 4 runs (100 atoms): 1,616 to 2,787 s each on 16 vCPUs (AMD EPYC, Intel Xeon).", "r²SCAN+rVV10 force constants in VASP, 4 runs (100 atoms): 326 to 612 s each on 16 vCPUs (AMD EPYC, Intel Xeon).", "r²SCAN+rVV10 elastic constants in VASP, 6 runs (100 atoms): 665 to 1,403 s each on 16 vCPUs (AMD EPYC, Intel Xeon).", "HSE06 levels in VASP, 4 runs (100 atoms): 152 to 238 s each on 16 vCPUs (AMD EPYC).", "r²SCAN optical spectrum in VASP, 4 runs (100 atoms): 357 to 653 s each on 16 vCPUs (AMD EPYC, Intel Xeon)."]}